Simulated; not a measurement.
{"formula": "TaNi7As2", "space_group": "I4/mmm", "property": "orbital make-up of the electronic states", "method": {"name": "r²SCAN, with Löwdin's projections of the states", "program": "our DFT code", "known_error": "In our tests on 61 crystals, our DFT code and VASP agreed within 0.05 eV on a centre and 1 point on a share nine times in ten, but another choice of orbitals often changes a share by 10 to 60% of itself, and typically moves a centre by 0.1 eV, or by 0.3 for an early metal's d and 0.7 for a metal's p."}, "notes": ["Our DFT code projects the states on free atoms' orbitals, made orthogonal by Löwdin's method, and our own script averages over energy, so counts and shares are approximate.", "A shell's centre is the mean energy of the middle 80% of its filled states, over all its element's atoms, and its marks are the means around their 10% and 90% points. Its count includes its share of the bonds, so a formally empty shell has one too.", "Energies are from the Fermi level, and states are counted down to −12 eV, or −17 for Ta 5d, As 4s and As 4p. A shell may have gaps between its marks, so its centre is a mean and needn't be a level. Weight in a distant band can pull a mark far out, and the centre too.", "Densities of states are of both spins, and are converged to about 5%, except beside narrow peaks and in dips. Those at the Fermi level are averaged over about 0.1 eV, so beside a steep edge they take in its tail.", "The rest of the states lies in shells that aren't named, such as most elements' outer s, or in no orbital, as between the atoms. Most metals' empty p shells aren't projected on, so their neighbours' counts and shares take in part of that weight.", "These states are calculated without spin–orbit coupling, which would split Ta 5d."], "caution": "The crystal's structure or ground state is in some doubt; see the notes after the results.", "structure": {"cell": {"a": 3.669, "c": 19.024}, "sites": [["Ta", "2a", 0, 0, 0], ["Ni", "2b", 0, 0, 0.5], ["Ni", "4d", 0, 0.5, 0.25], ["Ni", "8g", 0, 0.5, 0.094], ["As", "4e", 0, 0, 0.3263]], "relaxed_in": "r²SCAN", "starting_structure": "a calculated one from the Alexandria database"}, "values": {"filled_shells": {"Ta 5d": {"electrons_per_atom": 4.1, "centre_eV": -3.93, "lower_mark_eV": -5.8, "upper_mark_eV": -1.6}, "Ni 3d": {"electrons_per_atom": 8.8, "centre_eV": -2.6, "lower_mark_eV": -4.5, "upper_mark_eV": -1.3}, "As 4s": {"electrons_per_atom": 1.6, "centre_eV": -12.84, "lower_mark_eV": -13.7, "upper_mark_eV": -7.7}, "As 4p": {"electrons_per_atom": 3.9, "centre_eV": -5.3, "lower_mark_eV": -7.1, "upper_mark_eV": -2.0}}, "states_at_the_fermi_level_per_eV_per_atom": 0.54, "mean_states_per_eV_per_atom_in_ranges_from_the_fermi_level": {"−1.5 to 0 eV": 0.62, "−0.3 to 0 eV": 0.33, "0 to 0.3 eV": 1.01, "0 to 1.5 eV": 0.72}, "shares_at_the_fermi_level_percent": {"Ni 3d": 57, "Ta 5d": 16, "As 4p": 13, "As 4s": 1, "the rest": 13}, "states_at_the_fermi_level_per_eV_per_atom_of_its_element": {"Ta 5d": 0.85, "Ni 3d": 0.44, "As 4s": 0.038, "As 4p": 0.35}}, "ground_state": {"method": "r²SCAN", "program": "our DFT code", "energy_above_hull_meV_per_atom": 50, "magnetic_order": "ferromagnetic", "kind_of_order_is_decided_in_this_method": false}, "notes_on_the_results": {"notes": ["Within 1.5 eV of the Fermi level the density of states, per eV and atom and averaged over about 0.1 eV, is highest (1.40) at the lower end of that range. Within 1.5 eV of the Fermi level it is lowest (0.29) at −0.20 eV.", "The remaining notes are on the crystal's structure and ground state.", "The magnetic order is undecided, since the lowest states are too close to rank with confidence. DFT often gives a metal weak moments that the real one lacks, so this one's may not be real."]}, "run_times": {"this_property": ["Our DFT code, r²SCAN single point with density of states (10 atoms, 10×10×10 k-mesh, 18×18×18 k-mesh for the density of states, spin-polarised): 90 s on 16 vCPUs (Intel Xeon)."]}}